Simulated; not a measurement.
{"formula": "TbScO3", "space_group": "Pnma", "property": "the gap and the moments in a hybrid functional", "method": {"name": "a hybrid functional, starting from the crystal as relaxed in r²SCAN", "program": "dft", "settings": {"hybrid": "r2SCAN0"}, "run_in": "r²SCAN0", "as_run": ["The DFT code calculated the crystal as relaxed in r²SCAN, with no atom moved, in r²SCAN0, which has 25% exact exchange at every range, with the rest of exchange and correlation from r²SCAN."], "in_general": "Bands and any moments are made self-consistent in the hybrid from the ground state's magnetic order, with atoms held and without spin–orbit coupling. The less a crystal screens, the more exact exchange it needs. In our tests against 125 nonmagnetic solids' measured gaps, HSE06 was mostly nearer where PBE0 gave under 5 eV, which averaged 0.5 too wide. PBE0 was nearer above. Beyond 6.5 eV both fell short. The DFT code gives the levels and the moments, and our own scripts find the band edges among them.", "caveats": ["The 4f electrons of Tb are held in the core, so these bands lack their levels, some of which may really lie inside a gap.", "Our PAW files hold the 4f electrons of Tb in the core, as those of a trivalent ion, so its 4f moments and levels are left out unless a method treats that shell by name."]}, "notes": ["The DFT code calculated the crystal as relaxed in r²SCAN, with no atom moved, in r²SCAN0, which has 25% exact exchange at every range, with the rest of exchange and correlation from r²SCAN.", "The 4f electrons of Tb are held in the core, so these bands lack their levels, some of which may really lie inside a gap."], "structure": {"cell": {"a": 5.726, "b": 7.915, "c": 5.434}, "sites": [["Tb", "4c", 0.063, 0.25, 0.4802], ["Sc", "4a", 0, 0, 0], ["O", "4c", 0.4464, 0.25, 0.627], ["O", "8d", 0.1945, 0.5664, 0.6919]], "relaxed_in": "r²SCAN", "starting_structure": "a measured one from the Crystallography Open Database"}, "values": {"band_gap_by_r²SCAN0_in_eV": 7.5}, "notes_on_the_results": {"notes": ["Band gap (r²SCAN0): 7.50 eV, direct, at Γ. r²SCAN's own gap is 5.07 eV, and direct."]}, "run_times": {"this_calculation": ["r²SCAN0 single point with band energies (20 atoms, 24 k-points, bands at 4 k-points): 2.1 min on 16 vCPUs (Intel Xeon)."]}}